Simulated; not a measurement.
{"film": "amorphous InGaZnO₄ (cooled at 270 K/ps)", "defect": "an oxygen vacancy", "method": "Plane-wave PAW DFT in VASP 6.6.1, with the potentials In_d, Ga_d_GW, Zn, O and H, at 450 eV, in a periodic amorphous cell of about 72 metal atoms, made self-consistent at the one k-point (¼, ¼, ¼). Each run begins with a rough one in PBEsol, which in a charged cell gives a BRMIX warning, as it starts from neutral atoms. Every run is a single point at a structure that r²SCAN relaxed in our DFT code, in a cell that a learned potential had quenched. A defect's structure is a minimum from a search about one site. It needn't be the lowest there, nor its charge the stable one. The cell has one defect for about 100 O, and a uniform background cancels any charge. Its O are matched to the perfect film's by the least movement, which also names any vacant site, and a distance from the defect is from the nearest of that site and its H. r²SCAN and LAK are meta-GGAs, and HSE06 is a screened hybrid. A quadrupole coupling, as NMR sees it, is C_Q = eQV_zz/h, where V_zz is the largest principal value in size of the electric field gradient at the nucleus, with the atoms at rest and no spin. η is that tensor's asymmetry, from 0 to 1, and near 1 the sign of C_Q means little. Q is 2.85783 for ²H, −25.58 for ¹⁷O, 772 for ¹¹⁵In, 107 for ⁷¹Ga and 122 for ⁶⁷Zn, in mb (Pyykkö, Mol. Phys. 116, 1328, 2018), the last good to 8%. The cores are frozen, so their polarisation is left out. The atoms described are any H, any hydroxyl's O, the nearest metal to any H on metal and, where electrons are trapped, the nearby metal or pair of metals whose spheres gain most s electrons in r²SCAN. Beside an H, those must also match the metals that hold the electrons in our DFT code. If that leaves no O or no metal, the most changed one is added, which is that within 4 Å whose 1s level the defect moves most, up or down. In, Ga and Zn count as bonded to O within 2.65, 2.35 and 2.5 Å, and to H within 2.45, 2.2 and 2.25, and H to O within 1.3.", "film's_making": "The film is modelled by 8 cubic, periodic and stoichiometric cells of 168 atoms, with no surface and no hydrogen of their own. A learned potential cooled each from a melt, at 270 K/ps from 1,900 to 700 K, at no pressure. r²SCAN relaxed the cells to zero pressure, though a cube keeps a shear stress of about 1 GPa, and aged them: it put a vacancy (neutral, and +2) or a proton at each O, or a hydride beside each metal atom, relaxed, undid that and relaxed again, and kept any form that was over 0.04 eV lower with no O–O or metal–metal bond. A wider search can still find lower ones. A sputtered or ALD film isn't made so, and its structure may differ.", "known_errors": "Against PySCF's r²SCAN with all electrons in 11 small molecules, the gradients at In, Ga and Zn were on average 10 to 12% too small with the usual potentials, and 2 to 4% with semicore ones, which free the next s and p shells. With either they were about 4% too small at O, and 3% too large at H. In four cells of amorphous InGaZnO₄, semicore potentials raised In's by 10%, Ga's by 9% and Zn's by 4%. No value here is corrected for that. In five defects' cells with the usual potentials, a cutoff of 600 eV or four k-points moved an element's in r²SCAN by under 1% on average. No larger cell was tried, and no second code has repeated a film.", "lab_check": "Against seven measured couplings of Zn, Ga and O in crystalline oxides and hydroxides, r²SCAN's median miss was 20%, which misses our bar of 15%, LAK's 20% and HSE06's 18%. r²SCAN's were 20 to 26% too small at three Ga, 43% at the one Zn, and up to 17% too large at three O. With semicore potentials, which we tried afterwards, its median miss was 18%. We found none at In or H, or in a film.", "series": "Quadrupole couplings: oxygen vacancies in amorphous InGaZnO₄ (cooled at 270 K/ps)", "cell": {"name": "cell 2, site 133", "atoms_with_no_defect": "In24 Ga24 Zn24 O96", "side_Å": 13.05, "film's_density_g/cm³": 5.75}, "charge": "0", "metals_about_the_vacant_site_in_the_perfect_film": "InGaZn2", "atoms_within_4_Å_of_the_defect_or_described_below,_by_their_numbers_in_this_cell,_xyz_in_Å": "the vacant site: 0.00 0.00 0.00; Zn 51: -0.94 0.81 1.11; Zn 56: 0.71 -1.32 0.73; Ga 46: -1.19 -0.68 -0.96; O 142: 1.67 -0.51 -0.73; O 81: 0.60 0.28 2.19; In 1: 1.17 1.77 -1.07; O 114: 0.00 2.50 0.57; O 127: -0.69 -2.50 -0.33; O 118: -0.49 -1.41 -2.61; O 140: -0.59 1.70 -2.52; O 85: -2.82 0.09 -1.52; In 15: 1.74 -0.95 -2.77; Zn 57: 3.42 -0.13 0.05; O 73: 2.94 1.71 0.50; O 77: -2.67 0.82 2.06; O 165: 1.71 -2.23 2.10; In 23: 1.72 2.12 2.24; Zn 61: 0.51 -1.11 3.48; O 98: 2.40 1.17 -2.69; Ga 38: -0.29 -3.34 -2.12; In 22: -3.86 0.91 0.21", "about_this_form": ["In r²SCAN this form's highest filled level lies 0.3 to 0.7 eV under the conduction edge. ", "The film doesn't go back once this defect is undone, so its changes include a lasting rearrangement."], "nuclei": [{"nucleus": "¹⁷O of atom 165", "is": "the most changed O within 4 Å", "neighbours_(and_how_many_O_each_metal_has)": "Zn at 1.88 Å (4 O), Zn at 1.92 Å (4 O), Zn at 1.98 Å (4 O), Zn at 2.14 Å (5 O)", "from_the_defect_Å": 3.51, "in_the_perfect_film": "Zn at 1.91 Å (4 O), Zn at 1.92 Å (4 O), Zn at 1.97 Å (4 O), Zn at 2.08 Å (4 O)", "moved_from_there_Å": 0.08, "in_the_perfect_film_in_r²SCAN": {"C_Q_MHz": 2.89, "η": 0.47}, "C_Q_MHz": {"r²SCAN": 3.39, "LAK": 3.2, "HSE06": 3.5}, "η": {"r²SCAN": 0.91, "LAK": 0.94, "HSE06": 0.9}}, {"nucleus": "⁷¹Ga of atom 46", "is": "a metal with a share of the trapped electrons", "neighbours": "O at 1.89, 1.93 and 1.98 Å; nearest metal Zn at 2.56 Å", "from_the_defect_Å": 1.68, "in_the_perfect_film": "O at 1.79, 1.87, 1.89 and 1.89 Å; nearest metal Zn at 2.79 Å", "moved_from_there_Å": 0.27, "s_electrons_gained_in_r²SCAN": 0.1, "in_the_perfect_film_in_r²SCAN": {"C_Q_MHz": 23.5, "η": 0.92}, "C_Q_MHz": {"r²SCAN": 33.3, "LAK": 34.2, "HSE06": 34.3}, "η": {"r²SCAN": 0.24, "LAK": 0.31, "HSE06": 0.29}}, {"nucleus": "⁶⁷Zn of atom 51", "is": "a metal with a share of the trapped electrons", "neighbours": "O at 1.95, 1.97 and 2.01 Å; nearest metal Ga at 2.56 Å", "from_the_defect_Å": 1.66, "in_the_perfect_film": "O at 1.90, 1.98, 2.02 and 2.05 Å; nearest metal In at 2.98 Å", "moved_from_there_Å": 0.59, "s_electrons_gained_in_r²SCAN": 0.06, "in_the_perfect_film_in_r²SCAN": {"C_Q_MHz": -19.5, "η": 0.67}, "C_Q_MHz": {"r²SCAN": -9.9, "LAK": -9.3, "HSE06": -9.6}, "η": {"r²SCAN": 0.49, "LAK": 0.58, "HSE06": 0.61}}], "other_atoms_within_4_Å": {"columns": "the atom (and its neighbours), its distance from the defect in Å, C_Q in MHz in the perfect film in r²SCAN, the same here in r²SCAN, LAK and HSE06, and η here in r²SCAN", "rows": ["Zn 56 (4 O) 1.67 25.8 -20.9 -21.2 -21.6 0.45", "O 142 (In2Zn2, was InZn2) 1.89 1.73 -2.06 -1.90 -2.22 0.49", "O 81 (InZn3, was InGaZn2) 2.29 3.12 3.64 3.36 3.79 0.56", "In 1 (6 O) 2.37 -239 -252 -250 -268 0.45", "O 114 (In3Zn) 2.56 2.76 1.85 1.76 2.11 0.62", "O 127 (InGa2Zn) 2.62 1.78 -2.15 -1.99 -2.12 0.80", "O 118 (In2Ga2) 3.01 2.84 2.13 2.03 2.17 0.66", "O 140 (In2Ga) 3.10 4.29 4.68 4.42 4.92 0.58", "O 85 (InGa2Zn, was InGaZn) 3.20 -4.05 2.79 2.65 2.87 0.61", "In 15 (6 O) 3.41 -270 -197 -197 -207 0.62", "Zn 57 (4 O, was 5 O) 3.42 -21.7 20.5 20.8 20.7 0.53", "O 73 (In2Zn2) 3.44 4.35 2.29 2.18 2.30 0.06", "O 77 (InGaZn2) 3.47 2.81 -3.50 -3.32 -3.60 0.45", "In 23 (6 O) 3.53 115 -174 -174 -187 0.94", "Zn 61 (5 O, was 4 O) 3.69 20.5 -34.9 -35.3 -36.2 0.83", "O 98 (In2Zn, was In2Zn2) 3.79 3.20 5.09 4.81 5.32 0.29", "Ga 38 (5 O) 3.97 -10.8 -10.9 -11.0 -11.3 0.32", "In 22 (6 O) 3.97 -144 -145 -144 -152 0.56"]}, "run_times": ["r²SCAN ground state, with core levels and field gradients, in VASP, 2 runs (167 to 168 atoms): 674 to 799 s each on 16 vCPUs (AMD EPYC).", "LAK ground state, with core levels and field gradients, in VASP (167 atoms): 580 s on 16 vCPUs (Intel Xeon).", "HSE06 ground state, with core levels and field gradients, in VASP (167 atoms): 3,300 s on 16 vCPUs (AMD EPYC)."]}